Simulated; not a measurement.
{"formula": "Li2Fe2Si4O11", "space_group": "P-1", "property": "relaxed structure and formation energy", "method": {"name": "r²SCAN+U (U = 2.5 eV on Fe)", "program": "dft", "known_error": "On oxides and halides with a U in our tests, it missed measured formation enthalpies by 0.03 eV per atom and volumes by 1% on average. Its competing phases and elements may have used any of our builds. Put on one zero, their energies agreed within 0.13 meV per atom in nine of ten, but about one magnetic run in fifty ended in another state."}, "notes": ["The hull is built from a list of measured and predicted phases of these elements, in the same method. Most of those were relaxed by a learned potential and then loosely by DFT, which in a few left the potential's cell as it was.", "The energies of the metals with a U, and of O₂, F₂ and Cl₂, each have a shift that is fitted to measured formation enthalpies.", "A label such as Li1 counts that element's sites, in the structure's order.", "The formation energy is relative to bcc Li, Fe's fitted energy, diamond Si and O₂'s fitted energy.", "The relaxed crystal is itself among the listed phases, one from the Materials Project.", "In our tests on oxides, the gap in r²SCAN with a U missed measured ones by 0.5 eV on average, and was about as often too wide as too narrow.", "r²SCAN+U can choose the wrong magnetic order, or give one to a crystal that really has none."], "caution": "Some of these results are doubtful; see the notes after them.", "values": {"formation_energy_eV_per_atom": -2.681, "energy_above_hull_meV_per_atom": 5, "band_gap_eV": 3.11, "gap_is_direct": false, "least_direct_gap_eV": 3.28, "density_g_per_cm3": 3.28, "volume_Å3_per_atom": 11.04, "magnetic_order": "ferromagnetic", "kind_of_order_is_decided_in_this_method": false, "net_moment_μB_per_formula_unit": 8.0, "dimensions_of_bonding": 3, "is_polar": false, "nearest_neighbours_Å": {"Si–O": 1.59, "Li–O": 1.95, "Fe–O": 2.0}, "neighbours": {"Li1": "6 O (4 at 1.99 to 2.22 and 2 at 2.66 to 2.71 Å) [1 more O at 3.01 Å]", "Li2": "6 O (4 at 1.95 to 2.18 and 2 at 2.46 to 2.68 Å) and 2 Si at 2.58 and 2.64 Å", "Fe1 and Fe2": "6 O at 2.00 to 2.38 Å [FeO₆ octahedron, uneven bonds, angles 76 to 108°]", "Si1, Si2, Si3 and Si4": "4 O at 1.59 to 1.67 Å [SiO₄ tetrahedron, angles 101 to 121°]", "O1 and O9": "1 Si at 1.61 Å and 3 Fe at 2.03 to 2.38 Å", "O2 and O10": "2 Si at 1.63 to 1.67 Å (131 to 132° apart) and 1 Li at 2.00 to 2.22 Å", "O3": "2 Si at 1.63 and 1.67 Å (131° apart) and 2 Li at 2.46 and 2.71 Å", "O4 and O7": "1 Si at 1.59 to 1.61 Å, 2 Li at 1.95 to 2.19 Å and 1 Fe at 2.00 to 2.04 Å", "O5 and O8": "1 Si at 1.60 to 1.61 Å, 1 Li at 1.99 to 2.09 Å and 2 Fe at 2.17 to 2.26 Å", "O6 and O11": "2 Si at 1.62 to 1.65 Å (136 to 139° apart) and 1 Li at 2.66 to 2.68 Å"}, "shortest_distances_of_other_pairs_Å": {"Li–Fe": 2.86, "Si–Si": 2.99, "Fe–Si": 3.14, "Li–Li": 3.2, "Fe–Fe": 3.26}, "lowest_mixture_of_other_formulas": [{"formula": "Li2FeSiO4", "space_group": "Pmn2_1", "share_of_atoms": 0.421, "formation_energy_eV_per_atom": -2.49}, {"formula": "SiO2", "space_group": "P3_221", "share_of_atoms": 0.395, "formation_energy_eV_per_atom": -3.12, "structure_is_from": "the Materials Project"}, {"formula": "Fe2SiO4", "space_group": "Pnma", "share_of_atoms": 0.184, "formation_energy_eV_per_atom": -2.203, "structure_is_from": "the Materials Project"}], "energy_above_that_mixture_meV_per_atom": 5}, "structure": {"cell": {"a": 6.992, "b": 7.456, "c": 8.673, "alpha": 99.78, "beta": 101.13, "gamma": 103.85}, "sites": [["Li", "2i", 0.105, 0.2934, 0.1981], ["Li", "2i", 0.3719, 0.7593, 0.8434], ["Fe", "2i", 0.1262, 0.8835, 0.6027], ["Fe", "2i", 0.3818, 0.1236, 0.3906], ["Si", "2i", 0.0259, 0.7231, 0.2282], ["Si", "2i", 0.2578, 0.1111, 0.9671], ["Si", "2i", 0.2635, 0.4746, 0.5981], ["Si", "2i", 0.4618, 0.7269, 0.2311], ["O", "2i", 0.0832, 0.9104, 0.3708], ["O", "2i", 0.1009, 0.2423, 0.9375], ["O", "2i", 0.1054, 0.4589, 0.7197], ["O", "2i", 0.1758, 0.9054, 0.8451], ["O", "2i", 0.1796, 0.3114, 0.4352], ["O", "2i", 0.2159, 0.656, 0.1832], ["O", "2i", 0.3113, 0.1215, 0.1552], ["O", "2i", 0.3178, 0.6946, 0.5915], ["O", "2i", 0.4379, 0.086, 0.6264], ["O", "2i", 0.474, 0.2314, 0.9341], ["O", "2i", 0.4675, 0.4494, 0.7149]], "relaxed_in": "r²SCAN+U (U = 2.5 eV on Fe)", "before_relaxation": {"source": "a calculated one from the Materials Project", "space_group": "P-1", "cell": {"a": 7.047, "b": 7.581, "c": 8.794, "alpha": 99.97, "beta": 101.13, "gamma": 104.42}, "sites": [["Li", "2i", 0.1113, 0.2884, 0.197], ["Li", "2i", 0.3597, 0.7497, 0.8481], ["Fe", "2i", 0.1285, 0.8816, 0.6021], ["Fe", "2i", 0.383, 0.1226, 0.3882], ["Si", "2i", 0.0222, 0.7235, 0.2269], ["Si", "2i", 0.2607, 0.1128, 0.966], ["Si", "2i", 0.2678, 0.4738, 0.5982], ["Si", "2i", 0.4586, 0.7258, 0.2337], ["O", "2i", 0.0835, 0.9098, 0.3705], ["O", "2i", 0.101, 0.2402, 0.9383], ["O", "2i", 0.1164, 0.4577, 0.725], ["O", "2i", 0.1771, 0.9066, 0.8452], ["O", "2i", 0.1788, 0.311, 0.4351], ["O", "2i", 0.2111, 0.6543, 0.1832], ["O", "2i", 0.3156, 0.126, 0.1537], ["O", "2i", 0.3181, 0.6931, 0.5936], ["O", "2i", 0.4392, 0.0857, 0.6251], ["O", "2i", 0.4759, 0.2362, 0.9313], ["O", "2i", 0.4759, 0.4494, 0.7094]]}}, "notes_on_the_results": {"notes": ["DFT reaches this structure both by itself and after a learned potential has taken the relaxation's first steps. No distortion of lower symmetry was looked for, except any that an order of spins or orbitals brings, so the crystal may be unstable against one.", "Another state ties with parallel spins, which are shown by convention.", "Through its 6 O, Li1 shares edges with 1 Li, 2 Fe and 2 Si, and corners with 1 Li (Li–O–Li 124°) and 5 Si. Through its 6 O, Li2 shares a face with 1 Si, edges with 1 Li, 2 Fe and 1 Si, and corners with 1 Li (Li–O–Li 124°) and 4 Si. Through its 6 O, each Fe shares edges with 2 Li and 4 Fe, and corners with 6 Si. Through its 4 O, each Si shares a face with 0 to 1 Li, edges with 0 to 2 Li, and corners with 2 to 3 Li, 2 to 4 Fe and 2 to 3 Si (Si–O–Si 131 to 139°).", "Learned potentials relaxed some other structures of this formula and put them higher, and DFT didn't calculate them, so one may still be lower.", "The magnetic order is undecided, since the lowest states are too close to rank with confidence.", "The gap depends on the order: in r²SCAN+U and on the same k-points, another state, with opposed spins and no net moment, has a gap that is 0.10 eV wider.", "Occupations of the d shells' natural orbitals, out of 1 for each spin, with U = 2.5 eV on Fe: Fe1, majority 1.00 × 4, 0.99 and minority 0.98, 0.12, 0.06, 0.04, 0.03; Fe2, majority 1.00 × 4, 0.99 and minority 0.98, 0.11, 0.07, 0.03 × 2.", "The electrons with a U may settle in several states, and this is the lowest that a search found in this cell.", "The band gap runs from the top of the valence bands at the zone-boundary point k = (0.5, −0.5, 0) in the minority spin to the bottom of the conduction bands at Γ in the other. The least direct gap within one spin lies at Γ. Here k is in the reciprocal axes of the conventional cell."]}, "run_times": {"relaxation_and_ground_state": ["The learned potential PET-OMat, first guess at the structure, which DFT may not use (38 atoms): 11 s on 4 vCPUs (Intel Xeon).", "r²SCAN+U single point, 3 runs (38 atoms, spin-polarised): from 4 s (36 k-points) to 5 s (120 k-points) on one H100 GPU, summing to 13 s.", "r²SCAN+U single point, 4 runs (38 atoms, spin-polarised): from 24 s (18 k-points, light settings) to 85 s (36 k-points) on 4 vCPUs (Intel Xeon 6975P-C), summing to 3.5 min.", "r²SCAN+U single point, 45 runs: from 11 s (76 atoms, 18 k-points, spin-polarised, light settings) to 3.8 min (38 atoms, 120 k-points, spin-polarised) on 16 vCPUs, summing to 29 min.", "r²SCAN+U search for the lowest filling of the orbitals, 3 runs (38 atoms, 8 k-points, spin-polarised, light settings): 29 s to 5.7 min each on 4 vCPUs, summing to 8.6 min.", "r²SCAN+U relaxation (38 atoms, 36 k-points, spin-polarised, 7 steps): 6 s on one H100 GPU.", "r²SCAN+U relaxation (38 atoms, 18 k-points, spin-polarised, 6 steps): 96 s on 4 vCPUs (Intel Xeon 6975P-C).", "r²SCAN+U single point with band energies (38 atoms, 120 k-points, bands at 118 k-points, spin-polarised): 6 s on one H100 GPU.", "r²SCAN+U single point with band energies (38 atoms, 120 k-points, bands at 52 k-points, spin-polarised): 1.9 min on 16 vCPUs (Intel Xeon Platinum 8175M).", "Together these used 9.2 vCPU-hours and 25 s of an H100."]}}